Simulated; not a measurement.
{"formula": "NiCO3", "space_group": "R-3c", "property": "the elastic constants, and the bulk, shear and Young's moduli", "method": {"name": "small strains, starting from the crystal as relaxed in optB86b-vdW", "program": "VASP 6.6.1", "run_in": "optB86b-vdW", "as_run": ["VASP strained the relaxed crystal, in optB86b-vdW."], "by_quantity": ["bulk modulus: optB86b-vdW, Hill's mean"], "in_general": "The cell is strained slightly along each independent direction, its atoms are relaxed, and the elastic constants are read from the stresses, in the ground state's own method and magnetic order. The moduli are Hill's means for a dense polycrystal at 0 K. They say how a perfect crystal gives at first, and nothing of when it yields or breaks. Our DFT code, VASP or ABINIT gives the forces and stresses, and our own scripts fit the constants to them. Outside our DFT code they also relax the atoms, and they correct VASP's stress for its cutoff."}, "notes": ["VASP strained the relaxed crystal, in optB86b-vdW."], "values": {"bulk_modulus_in_GPa": 138, "shear_modulus_in_GPa": 73, "Young's_modulus_in_GPa": 187}, "structure": {"cell": {"a": 4.607, "c": 14.599}, "sites": [["Ni", "6b", 0, 0, 0], ["C", "6a", 0, 0, 0.25], ["O", "18e", 0.281, 0, 0.25]], "relaxed_in": "optB86b-vdW", "starting_structure": "a measured one from the Crystallography Open Database"}, "notes_on_the_results": {"notes": ["Elastic constants in GPa (atoms relaxed under strains of about 1%, x along a and y in the plane of a and b): C₁₁ = 294, C₁₂ = 101, C₁₃ = 85.2, C₃₃ = 167, C₄₄ = 65.5, C₁₄ = 22.9.", "A polycrystal, by Hill's mean: bulk modulus 138 GPa, shear modulus 73.2 GPa, Young's modulus 187 GPa, Poisson's ratio 0.28."]}, "run_times": {"this_calculation": ["The learned potential PET-OMat, finite-difference Hessian to precondition DFT's relaxation, 5 runs (10 atoms): 11 to 12 s each on 4 vCPUs (AMD EPYC), summing to 56 s.", "VASP, optB86b-vdW relaxation in a fixed cell for the elastic constants, 5 runs (10 atoms, 200 k-points, spin-polarised): from 2.5 min (2 steps) to 5.3 min (3 steps) on 16 vCPUs, summing to 22 min.", "Together these used 5.9 vCPU-hours."]}}